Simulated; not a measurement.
{"formula": "HgSiTe3", "space_group": "C2/m", "property": "relaxed structure and formation energy", "method": {"name": "r²SCAN+rVV10", "program": "dft"}, "notes": ["A learned potential took the relaxation's first steps, and DFT finished it. No distortion of lower symmetry was looked for, except any that an order of spins or orbitals brings, so the crystal may be unstable against one.", "The values with spin–orbit coupling rest on a further run, with no atom moved. All the others leave it out.", "The hull is built from a list of measured and predicted phases of these elements, in the same method. Most of those were relaxed by a learned potential and then loosely by DFT, which in a few left the potential's cell as it was.", "A label such as Te1 counts that element's sites, in the structure's order.", "Our list of phases has no other structure of this formula, so none was compared.", "Without spin–orbit coupling, a narrow gap in r²SCAN+rVV10 of a compound of Sb, Te, Hg or Tl can be too wide as well as too narrow."], "caution": "Some of these results are doubtful; see the notes after them.", "structure": {"cell": {"a": 12.361, "b": 7.745, "c": 8.703, "beta": 127.29}, "sites": [["Hg", "4g", 0, 0.2512, 0], ["Si", "4i", 0.3558, 0, 0.2884], ["Te", "4h", 0, 0.2497, 0.5], ["Te", "4i", 0.1564, 0, 0.2988], ["Te", "4i", 0.3073, 0, 0.9607]], "relaxed_in": "r²SCAN+rVV10", "before_relaxation": {"source": "a calculated one from the Alexandria database", "space_group": "C2/m", "cell": {"a": 12.476, "b": 7.904, "c": 9.054, "beta": 126.23}, "sites": [["Hg", "4g", 0, 0.2487, 0], ["Si", "4i", 0.3601, 0, 0.2948], ["Te", "4h", 0, 0.253, 0.5], ["Te", "4i", 0.1537, 0, 0.2885], ["Te", "4i", 0.318, 0, 0.9822]]}}, "values": {"formation_energy_eV_per_atom": -0.087, "energy_above_hull_meV_per_atom": 41, "cohesive_energy_eV_per_atom": 2.7, "band_gap_eV": 0.65, "gap_is_direct": false, "least_direct_gap_eV": 1.33, "density_g_per_cm3": 6.13, "volume_Å3_per_atom": 33.14, "magnetic_order": "none", "formation_energy_with_spin_orbit_eV_per_atom": -0.086, "band_gap_with_spin_orbit_eV": 0.7, "least_direct_gap_with_spin_orbit_eV": 1.36, "dimensions_of_bonding": 3, "is_polar": false, "nearest_neighbours_Å": {"Si–Te": 2.52, "Hg–Te": 2.86}, "neighbours": {"Hg": "4 Te (2 at 2.86 and 2 at 2.92 Å) [HgTe₄, with angles of 94, 97, 107 and 128°]", "Si": "4 Te (3 at 2.52 and 1 at 2.54 Å) [SiTe₄ tetrahedron, angles 101 to 118°]", "Te1": "2 Si at 2.52 Å (79° apart)", "Te2": "1 Si at 2.52 Å and 2 Hg at 2.86 Å", "Te3": "1 Si at 2.54 Å and 2 Hg at 2.92 Å"}, "shortest_distances_of_other_pairs_Å": {"Si–Si": 3.22, "Hg–Hg": 3.85}, "lowest_mixture_of_other_formulas": [{"formula": "Hg2SiTe4", "space_group": "I-4", "share_of_atoms": 0.7, "formation_energy_eV_per_atom": -0.147, "structure_is_by_analogy": true}, {"formula": "SiTe2", "space_group": "P2_1/c", "share_of_atoms": 0.3, "formation_energy_eV_per_atom": -0.082, "structure_is_by_analogy": true}], "energy_above_that_mixture_meV_per_atom": 41}, "notes_on_the_results": {"notes": ["With a gap as narrow as this crystal's, r²SCAN+rVV10 can put the wrong valley lowest, as it does in Ge.", "Through its 4 Te, Hg shares edges with 2 Hg, and corners with 4 Si. Through its 4 Te, Si shares an edge with 1 Si, and corners with 4 Hg.", "The formation energy is relative to solid Hg, diamond Si and trigonal Te.", "No moments survive from a start with parallel spins.", "The band gap is indirect, from Γ to the zone-boundary point k = (1, 0, −0.5). The least direct gap lies at the zone-boundary point k = (1, 0, 0). Here k is in the reciprocal axes of the conventional cell."], "on_the_method": {"known_error": "On compounds with a large volume per atom in our tests, it missed measured formation enthalpies by 0.06 eV per atom and volumes by 1.7% on average. Its competing phases and elements may have used any of our builds. Put on one zero, their energies agreed within 0.13 meV per atom in nine of ten, but about one magnetic run in fifty ended in another state."}}, "run_times": {"relaxation_and_ground_state": ["The learned potential PET-MAD, first guess at the structure, which DFT may not use (10 atoms): 11 s on 4 vCPUs (AMD EPYC).", "r²SCAN+rVV10 single point, 2 runs (10 atoms): 18 s (45 k-points) and 22 s (3×3×3 k-mesh, spin-polarised) on 4 vCPUs (Intel Xeon).", "r²SCAN+rVV10 single point, 2 runs (10 atoms): 8 s (5×5×5 k-mesh) and 15 s (128 k-points) on 16 vCPUs (Intel Xeon).", "r²SCAN+rVV10 relaxation (10 atoms, 60 k-points, 8 steps): 12 s on 16 vCPUs (Intel Xeon).", "r²SCAN+rVV10 single point with band energies, 2 runs (10 atoms, 72 k-points): 9 s (bands at 126 k-points) and 9 s (bands at 25 k-points) on 16 vCPUs.", "r²SCAN+rVV10+SOC single point with band energies (10 atoms, 45 k-points, bands at 11 k-points): 17 s on 16 vCPUs (Intel Xeon).", "Together these used 22 vCPU-minutes."]}}